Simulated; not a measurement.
{"formula": "ScTaP", "space_group": "Pnma", "property": "lattice thermal conductivity", "of": {"temperature_K": 600}, "method": {"name": "the phonons' Boltzmann equation with three-phonon, four-phonon and isotope scattering but none by electrons, and wave-like tunnelling between branches, on forces from r²SCAN", "program": "The DFT code, phono3py 4.13 and FourPhonon 1.3, with our own scripts for the force constants", "known_error": "In our test on six metals, against the lattice's part in published calculations that have the electrons' scattering, three came within 15% and three were about 2 to 4 times too high, and four carbides and nitrides that we checked for their high values were 4 to 9 times too high."}, "notes": ["The crystal is taken as perfectly ordered, and any mixing of its elements on one kind of site, as in a solid solution, would usually lower the conductivity, and greatly if their masses differ widely.", "The conductivity is a mean over directions, for the perfect lattice as it is at 0 K, whether or not that survives to this temperature.", "The force constants were fitted to the forces in 118 randomly displaced supercells, without the long-range forces of Born charges, which need a gap.", "In r²SCAN the crystal has no gap, or one of under 0.1 eV. Heat that electrons carry, which is most of a good metal's, is left out, and so is their scattering of phonons. In our test, InAs, InSb and black phosphorus, whose calculated gaps are under 0.1 eV, came within 13% of their measured conductivities. Cu, TiC and θ-TaN came within 15% of the lattice's part in published calculations that have that scattering, but W was 4 times as high. Al was about 2 to 3.5 times as high as published even without it.", "The strongest bonds set the cubic forces' share, which says little of a loosely held atom.", "The carriers' medians are weighted by the heat that each mode carries, and that of the free path needn't be the product of the other two. These medians follow whichever modes still carry the heat, so more scattering can raise them.", "Branches are counted from the lowest at each wavevector.", "The phonons' mesh has 735 wavevectors, and a listed mode's share of the heat is that of all its equivalent wavevectors together. The modes nearest Γ also stand for the longer waves that the mesh misses, so their shares, and those of the lowest frequencies, depend on the mesh.", "Tunnelling between branches is in the conductivity, and is left out of the shares of the heat and of the medians. Tunnelling isn't calculated again for any figure in grains, with one isotope or without four-phonon scattering.", "The grains' walls are taken to scatter every phonon.", "The heat capacity and the diffusivity too are the vibrations' alone.", "The supercells' electrons are smeared by 0.2 eV, which weakens any anomaly that comes from the Fermi surface.", "Wavevectors q are in the reciprocal axes of the conventional cell.", "The values leave out spin–orbit coupling."], "caution": "Some of these results are doubtful; see the notes after them.", "values": {"conductivity_W_per_m_K": 7.7, "conductivity_by_axis_W_per_m_K": {"a": 6.8, "b": 9.6, "c": 6.6}, "isotopically_pure_conductivity_W_per_m_K": 7.7, "conductivity_in_100_nm_grains_W_per_m_K": 4.9, "lattice_thermal_diffusivity_mm2_per_s": 3.2, "isochoric_heat_capacity_MJ_per_m3_K": 2.38, "heat_carriers": {"median_free_path_nm": 39, "median_speed_km_per_s": 3.1, "median_lifetime_ps": 10, "percent_of_heat_capacity_that_carries_half_the_heat": 1.1}, "frequency_below_which_heat_is_carried_cm-1": {"50%": 74, "90%": 164}, "percent_of_heat_by_frequency_cm-1": {"0 to 50": 34, "50 to 75": 17, "75 to 100": 20, "100 to 125": 11, "125 to 150": 5, "150 to 175": 4, "175 to 200": 2, "200 to 225": 3, "over 225": 3}, "percent_of_heat_by_branch": {"1": 25, "2": 17, "3": 29, "4": 5, "5": 7, "6": 3, "7 to 36": 14}, "modes_that_carry_the_most_heat": [{"branch": 3, "at": "q = (0, 1/15, 0)", "equivalent_wavevectors": 2, "frequency_cm-1": 35, "speed_km_per_s": 5.4, "lifetime_ps": 150, "percent_of_heat": 5.9}, {"branch": 3, "at": "q = (1/7, 0, 0)", "equivalent_wavevectors": 2, "frequency_cm-1": 39, "speed_km_per_s": 5.5, "lifetime_ps": 59, "percent_of_heat": 2.7}, {"branch": 3, "at": "q = (1/7, 0, 1/7)", "equivalent_wavevectors": 4, "frequency_cm-1": 50, "speed_km_per_s": 5.3, "lifetime_ps": 35, "percent_of_heat": 2.4}, {"branch": 3, "at": "q = (0, 0, 1/7)", "equivalent_wavevectors": 2, "frequency_cm-1": 34, "speed_km_per_s": 5.9, "lifetime_ps": 52, "percent_of_heat": 2.1}, {"branch": 1, "at": "q = (1/7, 1/15, 0)", "equivalent_wavevectors": 4, "frequency_cm-1": 29, "speed_km_per_s": 3.1, "lifetime_ps": 91, "percent_of_heat": 2.1}, {"branch": 1, "at": "q = (1/7, 1/15, 1/7)", "equivalent_wavevectors": 8, "frequency_cm-1": 34, "speed_km_per_s": 3.2, "lifetime_ps": 48, "percent_of_heat": 2.1}, {"branch": 3, "at": "q = (0, 1/15, 1/7)", "equivalent_wavevectors": 4, "frequency_cm-1": 51, "speed_km_per_s": 5.8, "lifetime_ps": 22, "percent_of_heat": 1.6}, {"branch": 1, "at": "q = (0, 1/15, 1/7)", "equivalent_wavevectors": 4, "frequency_cm-1": 27, "speed_km_per_s": 3.1, "lifetime_ps": 60, "percent_of_heat": 1.3}], "heat_capacity_weighted_anharmonic_linewidth_percent_of_frequency": 1.0, "cubic_forces_at_classical_thermal_displacements_percent_of_harmonic": 17, "four_phonon_percent_of_heat_carrying_phonons_scattering": 4, "tunnelling_percent_of_conductivity": 2}, "structure": {"cell": {"a": 6.904, "b": 3.566, "c": 8.253}, "sites": [["Sc", "4c", 0.0355, 0.25, 0.1639], ["Ta", "4c", 0.135, 0.25, 0.5565], ["P", "4c", 0.2613, 0.25, 0.8557]], "relaxed_in": "r²SCAN", "starting_structure": "a calculated one from the Alexandria database"}, "ground_state": {"method": "r²SCAN", "program": "dft", "energy_above_hull_meV_per_atom": 47, "magnetic_order": "none"}, "notes_on_the_results": {"notes": ["Its phonons live so long that scattering by electrons, which is left out, may well dominate. So the conductivity may be several times too high, and fall too fast with temperature.", "The conductivity would be 5% higher without four-phonon scattering, and unchanged in the relaxation-time approximation.", "Our own correction for the longest sound waves, which phono3py's mesh samples poorly, gives 12% of the conductivity.", "A separate calculation of its harmonic spectrum, by frozen waves, found no imaginary mode at its own wavevectors."]}, "run_times": {"this_property": ["Drawing of randomly displaced supercells: 2 s on 4 vCPUs (AMD EPYC).", "r²SCAN single point, 122 runs: from 28 s (36 atoms, 36 k-points) to 2.6 min (60 atoms, 48 k-points) on 16 vCPUs, summing to 2.0 h.", "phono3py and FourPhonon, phonon Boltzmann transport with three-phonon scattering and randomly sampled four-phonon processes, after a fit of force constants to given forces (12 atoms, 735 three-phonon q-points): 4.4 min on 16 vCPUs (AMD EPYC).", "Together these used 33 vCPU-hours."]}}